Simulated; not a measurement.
{"formula": "Mn2RuRh9", "space_group": "P4/mmm", "property": "orbital make-up of the electronic states", "method": {"name": "r²SCAN, with Löwdin's projections of the states", "program": "our DFT code", "known_error": "In our tests on 61 crystals, our DFT code and VASP agreed within 0.05 eV on a centre and 1 point on a share nine times in ten, but another choice of orbitals often changes a share by 10 to 60% of itself, and typically moves a centre by 0.1 eV, or by 0.3 for an early metal's d and 0.7 for a metal's p."}, "notes": ["Our DFT code projects the states on free atoms' orbitals, made orthogonal by Löwdin's method, and our own script averages over energy, so counts and shares are approximate.", "A shell's centre is the mean energy of the middle 80% of its filled states, over all its element's atoms, and its marks are the means around their 10% and 90% points. Its count includes its share of the bonds, so a formally empty shell has one too.", "Energies are from the Fermi level, and states are counted down to −12 eV. A shell may have gaps between its marks, so its centre is a mean and needn't be a level. Weight in a distant band can pull a mark far out, and the centre too.", "Densities of states are of both spins, and are converged to about 5%, except beside narrow peaks and in dips. Those at the Fermi level are averaged over about 0.1 eV, so beside a steep edge they take in its tail.", "The rest of the states lies in shells that aren't named, such as most elements' outer s, or in no orbital, as between the atoms. Most metals' empty p shells aren't projected on, so their neighbours' counts and shares take in part of that weight.", "The remaining notes are on the crystal's structure and ground state.", "r²SCAN can give a metal moments that are too large, or that the real one lacks, and can choose the wrong order."], "structure": {"cell": {"a": 3.791, "c": 11.444}, "sites": [["Mn", "2g", 0, 0, 0.3349], ["Ru", "1a", 0, 0, 0], ["Rh", "1c", 0.5, 0.5, 0], ["Rh", "2e", 0, 0.5, 0.5], ["Rh", "2h", 0.5, 0.5, 0.3323], ["Rh", "4i", 0, 0.5, 0.1637]], "relaxed_in": "r²SCAN", "starting_structure": "a calculated one from the Alexandria database"}, "values": {"filled_shells": {"Mn 3d": {"electrons_per_atom": 5.5, "centre_eV": -2.82, "lower_mark_eV": -4.9, "upper_mark_eV": -0.8}, "Ru 4d": {"electrons_per_atom": 7.1, "centre_eV": -3.17, "lower_mark_eV": -5.7, "upper_mark_eV": -0.6}, "Rh 4d": {"electrons_per_atom": 8.2, "centre_eV": -2.97, "lower_mark_eV": -5.3, "upper_mark_eV": -0.7}}, "states_at_the_fermi_level_per_eV_per_atom": 1.01, "mean_states_per_eV_per_atom_in_ranges_from_the_fermi_level": {"−1.5 to 0 eV": 1.32, "−0.3 to 0 eV": 1.0, "0 to 0.3 eV": 0.97, "0 to 1.5 eV": 0.89}, "shares_at_the_fermi_level_percent": {"Rh 4d": 72, "Ru 4d": 11, "Mn 3d": 8, "the rest": 9}, "states_at_the_fermi_level_per_eV_per_atom_of_its_element": {"Mn 3d": 0.51, "Ru 4d": 1.33, "Rh 4d": 0.96}}, "ground_state": {"method": "r²SCAN", "program": "our DFT code", "energy_above_hull_meV_per_atom": 14, "magnetic_order": "antiferromagnetic"}, "notes_on_the_results": {"notes": ["Within 1.5 eV of the Fermi level the density of states, per eV and atom and averaged over about 0.1 eV, is highest (1.68) at −1.20 eV. Within 1.5 eV of the Fermi level it is lowest (0.47) at +1.30 eV."]}, "run_times": {"this_property": ["Our DFT code, r²SCAN single point with density of states (12 atoms, 243 k-points, 1,734-point k-mesh for the density of states, spin-polarised): 82 s on 16 vCPUs (AMD EPYC)."]}}